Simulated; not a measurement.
{"formula": "TiV3C2As2", "space_group": "P3m1", "property": "plasma frequency and Fermi velocity", "method": {"name": "r²SCAN", "program": "The DFT code and BoltzTraP2 26.3.1", "known_error": "In our tests on 28 metals, its plasma frequencies missed the measured ones by 13% in the median and were mostly too high, most of all in the magnets Fe and FeSn, at 1.7 and 2.6 times the measured."}, "notes": ["BoltzTraP2 interpolated the bands from 256 irreducible k-points. The sums over the Fermi surface are at 300 K, without spin–orbit coupling. The plasma frequency is Drude's, unscreened. All electrons are taken to have one mean free path λ, which isn't calculated. Correlations that make electrons heavier are left out."], "values": {"plasma_frequency_eV": 3.14, "rms_fermi_velocity_1e5_m_per_s": 3.86, "resistivity_times_mean_free_path_1e-16_ohm_m2": 20.2, "lowest_plasma_frequency_eV": 3.06, "highest_plasma_frequency_eV": 3.29, "resistivity_times_mean_free_path_along_best_axis_1e-16_ohm_m2": 18.7, "resistivity_times_mean_free_path_along_worst_axis_1e-16_ohm_m2": 21.1}, "structure": {"cell": {"a": 3.132, "c": 11.401}, "sites": [["Ti", "1a", 0, 0, 0], ["V", "1a", 0, 0, 0.3201], ["V", "1b", "1/3", "2/3", 0.5006], ["V", "1b", "1/3", "2/3", 0.8108], ["C", "1c", "2/3", "1/3", 0.4109], ["C", "1c", "2/3", "1/3", 0.9013], ["As", "1a", 0, 0, 0.6559], ["As", "1b", "1/3", "2/3", 0.1673]], "relaxed_in": "r²SCAN", "starting_structure": "a calculated one, made by putting other elements into a structure from the Materials Project or the Crystallography Open Database and relaxing it with the learned potential PET-OMat"}, "ground_state": {"method": "r²SCAN", "program": "dft", "energy_above_hull_meV_per_atom": 0, "magnetic_order": "none"}, "notes_on_the_results": {"notes": ["The plasma frequency is 3.06 eV in the ab plane and 3.29 along c, with a root mean square of 3.14. On their own k-mesh, these sums have 0.31 states per eV and atom at the Fermi level.", "The resistivity times λ is 21.1 × 10⁻¹⁶ Ω m² in the ab plane and 18.7 along c, with a harmonic mean of 20.2."]}, "run_times": {"this_property": ["r²SCAN single point with band energies (8 atoms, 676 k-points, bands at 100 k-points): 21 s on 4 vCPUs (AMD EPYC).", "r²SCAN single point with band energies, 2 runs (8 atoms, 676 k-points): 12 s (bands at 256 k-points) and 15 s (bands at 320 k-points) on 16 vCPUs (AMD EPYC).", "BoltzTraP2, band interpolation and Boltzmann transport, 2 runs (8 atoms, 6 bands): 3 s (100 irreducible k-points) and 3 s (256 irreducible k-points) on 4 vCPUs (Intel Xeon).", "Together these used 9.0 vCPU-minutes."]}}